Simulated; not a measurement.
{"material": "amorphous SiO₂/largely crystalline HfO₂ with an oxide layer of 50% Mo and 50% Pm", "family": "dipole layers between amorphous silica and largely crystalline hafnia", "design": {"dopant": "Mo", "codopant": "Pm", "share": 50}, "added_cations_1e14_per_cm2": {"Mo": 3.63, "Pm": 3.63}, "method": "Learned potentials made this structure. NEP89 quenched the two films, and PET-MAD relaxed them, and then, with every mass set to 25 u, melted the middle of the stack at 5000 K, held it at 3200 K for 4.5 ps, cooled it to 1400 K in 9 ps and then to 100 K, and relaxed it. r²SCAN in our DFT code at 500 eV (PAW, Γ point, dipole correction) then relaxed it for up to 12 steps, towards 0.12 eV/Å. Atoms tagged 0 stayed where the potentials put them, and those tagged 2 moved as one body. The undoped stacks' and crystalline oxides' values were calculated beforehand in our DFT code, with the same PAW files. A threshold shift is the vacuum step of a blank, which is the same stack with a layer of HfO₂, less this stack's. The learned potential is poor for open 4f shells, so it melted La in place of Pm, and only the DFT relaxation tells the two apart. There Pm is trivalent, with its 4f electrons held in the core, so their levels are left out of the gap.", "check_against_measurements": "This method missed its check: for six elements, differences between mean shifts were 0.32 V off, where 0.25 was allowed and predicting no change gives 0.44. That supports a large change's direction, and not its size. The other quantities are unchecked. No measured shift was compared for Mo. No measured shift was compared for Pm.", "limits": "There is no silicon channel, gate metal or fixed charge, and the layer was put at the interface by hand. The potentials have no explicit long-range electrostatics. PET-MAD's energies favour large dipoles more than r²SCAN's do, so it probably exaggerates differences between layers. The slab's free faces can set its gap. The melt's height is fixed by an assumed volume for each oxide, which the added thickness mostly repeats.", "note": "This is one small glass. Its step scatters from glass to glass by 0.6 to 1.2 V, depending on the layer, so only the mean of many is a prediction. A state's shares are as our DFT code divides it among the atoms, and another division would give other shares.", "caution": "Some of these results are doubtful; see the notes after them.", "zero_of_the_shifts": "The blank only adds HfO₂ to HfO₂, which should shift nothing, yet its vacuum step lies 0.26 ± 0.05 V from that of the stack with no layer, for an unknown cause. So the zero of these shifts is unsure by about that much, and those from the blank were mostly more negative than the measured ones.", "threshold_shift_of_all_cells_V": {"mean": -0.366, "standard_error": 0.074, "cells": 124, "mean_from_the_stack_with_no_layer": -0.095}, "r2SCAN": {"vacuum_step_hafnia_less_silica_eV": -0.239, "slab_gap_eV": 2.32, "highest_filled_state_shares": {"Si": 0.0, "O": 0.95, "Hf": 0.05, "Mo": 0.0, "Pm": 0.0}, "lowest_empty_state_shares": {"Si": 0.0, "O": 0.35, "Hf": 0.02, "Mo": 0.6, "Pm": 0.03}, "threshold_shift_V": -1.388, "largest_force_left_eV_per_angstrom": 0.074, "dopants": {"Mo": {"effective_coordination_number": 4.18, "oxygen_bond_angstrom": 1.794, "share_of_its_oxygens_on_Si": 0.06, "share_of_its_oxygens_on_Hf": 0.41}, "Pm": {"effective_coordination_number": 5.5, "oxygen_bond_angstrom": 2.388, "share_of_its_oxygens_on_Si": 0.41, "share_of_its_oxygens_on_Hf": 0.18}}, "Si_O_Si_bridges": 46, "oxygens_on_one_Si": 5, "O_O_bonds": 0}, "structure_from_the_learned_potentials": {"cell_angstrom": [10.5, 10.5, 30.0], "elements": "Si Si O O Si O O Si O Si Si Si O O O O Si Si O O O O Si O O O O O Si O Si O O O O O Si O Si O Si O O O O O O O O O Si O Si Si Si Si O Si O O O O O Si Si O O O O O O Si O O O O O O Hf O O O O O Hf O O Hf O Hf O O Hf O O O Hf Hf O Hf Hf O O Hf O O O O Hf Hf O Hf Hf Hf O O O O Hf O O O O O O O Hf O Hf Hf O O Hf O O O O Hf Hf Hf O Hf O O Mo Pm O Pm Mo O O O O O O O Mo Pm O O O O O Pm O O O Mo O O", "tags": "10011110111001011101001010100101101010011100011111101000111000010011101011221221211222222111112112122221121222212121111222111111212221212121112211111111111111111111111111", "positions_angstrom": [[7.205, 4.408, 12.192], [10.06, 7.42, 6.252], [2.42, 7.739, 7.39], [3.622, 8.052, 9.701], [10.401, 0.24, 13.482], [0.553, 3.551, 9.286], [5.937, 5.904, 9.761], [6.4, 3.985, 6.798], [5.679, 10.093, 10.664], [2.181, 1.87, 11.893], [8.436, 1.903, 11.921], [7.18, 6.887, 5.946], [9.618, 8.591, 7.304], [3.521, 2.118, 12.706], [2.889, 2.609, 8.314], [0.681, 9.563, 9.94], [0.304, 3.73, 10.845], [7.305, 5.063, 9.375], [6.654, 5.325, 5.856], [10.457, 5.25, 11.212], [2.307, 5.9, 5.595], [6.117, 7.909, 5.215], [4.882, 5.275, 10.828], [0.992, 3.598, 6.788], [4.124, 4.128, 9.992], [8.722, 7.001, 5.386], [9.585, 7.747, 11.12], [6.251, 1.048, 8.362], [8.091, 9.01, 7.668], [5.588, 4.722, 12.218], [3.432, 8.661, 8.24], [2.192, 1.06, 10.493], [1.205, 1.112, 12.966], [0.709, 1.144, 8.236], [7.393, 3.997, 10.592], [4.889, 4.062, 7.368], [9.192, 6.219, 11.008], [2.571, 5.163, 8.069], [4.986, 8.916, 5.84], [1.676, 7.682, 11.47], [1.605, 0.197, 9.225], [0.112, 9.382, 12.637], [0.806, 8.001, 5.348], [0.138, 6.085, 7.013], [6.625, 2.439, 6.217], [5.326, 0.118, 13.354], [7.64, 1.236, 10.695], [8.135, 5.796, 12.222], [9.737, 2.643, 11.309], [8.558, 6.051, 9.542], [3.257, 7.752, 11.228], [2.778, 10.134, 8.233], [0.406, 8.653, 11.257], [1.266, 2.675, 8.123], [3.678, 4.028, 8.434], [6.469, 0.862, 6.737], [3.787, 6.239, 11.532], [5.485, 9.523, 12.21], [7.644, 3.008, 12.846], [7.447, 4.266, 7.998], [7.717, 10.283, 6.681], [4.834, 8.659, 7.446], [3.55, 8.438, 5.153], [6.816, 0.245, 9.71], [1.484, 5.181, 6.843], [7.299, 7.582, 7.431], [1.653, 3.421, 11.702], [7.806, 9.558, 9.166], [8.975, 0.82, 12.973], [5.354, 0.035, 5.812], [3.948, 8.843, 12.171], [2.321, 7.546, 5.776], [5.452, 9.628, 18.882], [7.936, 2.572, 19.22], [3.714, 4.346, 24.796], [6.16, 7.84, 24.843], [7.871, 0.819, 21.151], [6.479, 6.088, 23.031], [7.596, 0.841, 23.311], [2.655, 6.105, 19.241], [3.758, 6.085, 22.835], [2.614, 9.588, 19.236], [2.606, 7.839, 21.149], [9.013, 9.588, 22.834], [7.597, 4.34, 23.317], [8.967, 7.841, 24.792], [3.713, 0.841, 24.786], [2.348, 7.838, 23.313], [6.154, 0.836, 24.836], [1.375, 4.382, 19.511], [5.148, 4.326, 20.989], [6.836, 0.734, 17.389], [9.266, 9.593, 20.666], [10.419, 7.908, 20.833], [8.961, 0.843, 24.788], [5.433, 2.6, 19.202], [1.386, 7.797, 19.388], [10.261, 6.088, 24.42], [10.41, 0.828, 20.922], [2.348, 4.34, 23.317], [5.013, 9.586, 24.415], [6.478, 2.591, 23.029], [1.233, 9.589, 23.033], [6.596, 4.327, 19.506], [2.65, 2.585, 19.283], [6.158, 4.336, 24.847], [0.181, 6.076, 19.176], [9.007, 2.594, 22.835], [5.01, 6.087, 24.423], [2.344, 0.84, 23.315], [3.758, 2.596, 22.836], [9.301, 6.09, 20.695], [7.599, 7.838, 23.316], [4.031, 2.592, 20.722], [1.229, 6.088, 23.026], [10.406, 4.311, 20.945], [4.586, 5.644, 15.451], [7.887, 7.856, 21.148], [9.295, 2.593, 20.691], [8.965, 4.346, 24.793], [3.761, 9.586, 22.83], [1.228, 2.589, 23.026], [2.624, 0.817, 21.195], [5.148, 7.902, 20.865], [2.626, 4.361, 21.174], [0.164, 2.562, 19.049], [1.415, 0.847, 19.519], [0.078, 9.71, 18.941], [10.26, 9.588, 24.422], [4.016, 6.083, 20.715], [0.91, 7.836, 24.843], [0.904, 0.84, 24.844], [5.01, 2.589, 24.422], [7.916, 6.066, 19.249], [0.908, 4.336, 24.843], [7.875, 4.321, 21.16], [3.717, 7.839, 24.785], [3.974, 9.572, 20.709], [10.259, 2.589, 24.42], [6.64, 7.69, 19.479], [1.413, 1.029, 17.313], [6.62, 0.953, 19.507], [6.484, 9.587, 23.023], [9.007, 6.091, 22.834], [6.119, 9.553, 17.009], [7.725, 7.573, 14.286], [1.432, 4.238, 17.362], [9.331, 0.16, 17.05], [1.226, 7.516, 15.42], [6.562, 8.384, 12.589], [6.428, 7.796, 17.341], [2.183, 8.77, 14.654], [7.955, 9.574, 19.097], [6.507, 4.355, 17.284], [5.078, 3.073, 15.003], [10.423, 0.032, 15.04], [1.044, 2.673, 16.65], [3.205, 4.329, 13.832], [4.647, 9.71, 16.103], [2.092, 2.687, 15.162], [7.146, 5.15, 14.502], [5.126, 0.768, 20.896], [5.431, 6.04, 19.228], [3.447, 0.448, 14.474], [9.99, 7.594, 14.992], [7.541, 9.432, 15.781], [1.377, 7.72, 17.166], [5.907, 4.503, 15.649], [9.865, 2.567, 16.237], [1.782, 5.943, 14.781]]}, "structure_after_r2SCAN": {"cell_angstrom": [10.5, 10.5, 30.0], "elements": "Si Si O O Si O O Si O Si Si Si O O O O Si Si O O O O Si O O O O O Si O Si O O O O O Si O Si O Si O O O O O O O O O Si O Si Si Si Si O Si O O O O O Si Si O O O O O O Si O O O O O O Hf O O O O O Hf O O Hf O Hf O O Hf O O O Hf Hf O Hf Hf O O Hf O O O O Hf Hf O Hf Hf Hf O O O O Hf O O O O O O O Hf O Hf Hf O O Hf O O O O Hf Hf Hf O Hf O O Mo Pm O Pm Mo O O O O O O O Mo Pm O O O O O Pm O O O Mo O O", "tags": "10011110111001011101001010100101101010011100011111101000111000010011101011221221211222222111112112122221121222212121111222111111212221212121112211111111111111111111111111", "positions_angstrom": [[7.26, 4.503, 12.349], [10.06, 7.42, 6.252], [2.42, 7.739, 7.39], [3.646, 8.059, 9.691], [10.481, 0.204, 13.422], [0.605, 3.553, 9.303], [5.994, 5.911, 9.743], [6.4, 3.985, 6.798], [5.767, 10.064, 10.647], [2.253, 1.817, 11.88], [8.494, 1.932, 11.938], [7.18, 6.887, 5.946], [9.618, 8.591, 7.304], [3.649, 2.036, 12.588], [2.889, 2.609, 8.314], [0.72, 9.498, 9.808], [0.386, 3.722, 10.872], [7.353, 5.023, 9.409], [6.654, 5.325, 5.856], [10.565, 5.25, 11.207], [2.307, 5.9, 5.595], [6.117, 7.909, 5.215], [4.935, 5.273, 10.797], [0.992, 3.598, 6.788], [4.168, 4.122, 9.97], [8.722, 7.001, 5.386], [9.697, 7.71, 10.928], [6.251, 1.048, 8.362], [8.091, 9.01, 7.668], [5.59, 4.719, 12.204], [3.432, 8.661, 8.24], [2.173, 1.028, 10.477], [1.339, 1.043, 12.99], [0.709, 1.144, 8.236], [7.421, 4.042, 10.68], [4.889, 4.062, 7.368], [9.292, 6.191, 10.925], [2.571, 5.163, 8.069], [4.986, 8.916, 5.84], [1.77, 7.783, 11.517], [1.607, 0.191, 9.199], [0.019, 9.452, 12.427], [0.806, 8.001, 5.348], [0.138, 6.085, 7.013], [6.625, 2.439, 6.217], [5.483, 0.137, 13.288], [7.727, 1.232, 10.7], [8.238, 5.878, 12.146], [9.802, 2.652, 11.31], [8.656, 5.957, 9.47], [3.346, 7.755, 11.236], [2.778, 10.134, 8.233], [0.462, 8.646, 11.152], [1.266, 2.675, 8.123], [3.678, 4.028, 8.434], [6.469, 0.862, 6.737], [3.802, 6.211, 11.47], [5.655, 9.496, 12.205], [7.696, 3.017, 12.844], [7.447, 4.266, 7.998], [7.717, 10.283, 6.681], [4.834, 8.659, 7.446], [3.55, 8.438, 5.153], [6.873, 0.265, 9.714], [1.484, 5.181, 6.843], [7.299, 7.582, 7.431], [1.735, 3.381, 11.726], [7.862, 9.585, 9.152], [9.086, 0.925, 13.045], [5.354, 0.035, 5.812], [4.147, 8.767, 12.167], [2.321, 7.546, 5.776], [5.842, 9.498, 18.508], [8.386, 2.391, 18.802], [4.174, 4.211, 24.373], [6.619, 7.705, 24.421], [8.32, 0.678, 20.742], [6.938, 5.953, 22.609], [8.055, 0.705, 22.889], [3.087, 5.993, 18.819], [4.218, 5.95, 22.413], [3.03, 9.444, 18.807], [3.059, 7.71, 20.722], [9.472, 9.453, 22.412], [8.056, 4.204, 22.895], [9.426, 7.706, 24.37], [4.172, 0.706, 24.364], [2.807, 7.702, 22.891], [6.614, 0.701, 24.414], [1.831, 4.303, 19.09], [5.596, 4.202, 20.59], [7.167, 0.668, 17.037], [9.692, 9.468, 20.248], [10.863, 7.802, 20.421], [9.42, 0.707, 24.365], [5.857, 2.468, 18.82], [1.8, 7.676, 18.966], [10.72, 5.953, 23.998], [10.861, 0.721, 20.488], [2.807, 4.204, 22.895], [5.472, 9.451, 23.992], [6.937, 2.455, 22.607], [1.692, 9.454, 22.611], [7.03, 4.187, 19.12], [3.055, 2.479, 18.846], [6.618, 4.2, 24.424], [0.603, 5.967, 18.788], [9.466, 2.458, 22.413], [5.469, 5.952, 24.0], [2.804, 0.705, 22.893], [4.217, 2.461, 22.414], [9.729, 5.966, 20.277], [8.059, 7.703, 22.894], [4.445, 2.47, 20.307], [1.688, 5.953, 22.604], [10.855, 4.15, 20.486], [4.756, 5.354, 15.414], [8.334, 7.722, 20.698], [9.738, 2.453, 20.279], [9.424, 4.211, 24.37], [4.22, 9.451, 22.408], [1.687, 2.454, 22.603], [3.066, 0.688, 20.749], [5.602, 7.764, 20.434], [3.085, 4.238, 20.746], [0.579, 2.389, 18.505], [1.858, 0.687, 19.072], [0.453, 9.618, 18.52], [10.719, 9.452, 24.0], [4.463, 5.962, 20.296], [1.369, 7.701, 24.42], [1.363, 0.705, 24.422], [5.469, 2.454, 24.0], [8.354, 5.929, 18.815], [1.367, 4.201, 24.421], [8.336, 4.181, 20.734], [4.176, 7.704, 24.363], [4.404, 9.43, 20.292], [10.718, 2.454, 23.998], [7.071, 7.544, 19.028], [1.856, 0.865, 16.902], [7.02, 0.808, 19.147], [6.943, 9.452, 22.601], [9.466, 5.955, 22.412], [6.475, 9.488, 16.635], [7.98, 7.508, 14.175], [1.717, 4.211, 16.988], [9.586, 0.19, 16.832], [1.483, 7.484, 15.008], [6.767, 8.395, 12.59], [6.824, 7.691, 16.882], [2.382, 8.844, 14.353], [8.347, 9.468, 18.674], [6.967, 4.136, 16.918], [5.346, 2.858, 14.771], [10.58, -0.234, 14.925], [1.342, 2.563, 16.444], [3.453, 4.185, 13.675], [4.967, 9.643, 15.797], [2.49, 2.609, 14.996], [7.203, 5.1, 14.103], [5.551, 0.636, 20.522], [5.867, 5.892, 18.793], [3.611, 0.432, 14.384], [10.254, 7.399, 14.534], [7.911, 9.421, 15.443], [1.642, 7.58, 16.759], [6.132, 4.289, 15.398], [10.21, 2.412, 15.871], [2.186, 5.99, 14.343]]}, "notes_on_the_results": {"known_limit": "Where our DFT code holds a lanthanide's 4f shell in the core, it uses pslibrary's PAW files with an added f projector. That projector was set by agreement with VASP, so a repeat in VASP isn't wholly independent. "}, "run_times": ["melt and quench of 2 cells with the learned potential PET-MAD, 64 runs (170 atoms): 2,472 to 7,018 s each on 4 vCPUs (AMD EPYC, Intel Xeon).", "r²SCAN relaxation in our DFT code, 126 runs (170 atoms): 130 to 1,284 s each on 16 vCPUs (AMD EPYC, Intel Xeon).", "HSE06 single point in our DFT code, 4 runs (170 atoms): 498 to 1,972 s each on 16 vCPUs (AMD EPYC, Intel Xeon)."]}